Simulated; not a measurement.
{"formula": "Tl2CeCu2S4", "space_group": "C2/m", "property": "band gap", "method": {"name": "HSE06, without phonons or spin–orbit coupling, but for the values that name the coupling", "program": "dft", "known_error": "In our three tests on gaps that end in an empty f level, HSE06 without spin–orbit coupling lay 0 to 1.1 eV above the measured optical gap."}, "notes": ["The change that spin–orbit coupling makes to the gap is from HSE06 made self-consistent with it.", "Coordinates of k are in the reciprocal axes of the conventional cell.", "The remaining notes are on the crystal's structure and ground state.", "r²SCAN leaves the 4f electron of trivalent Ce at the Fermi level, which can make an insulator a metal. A partly filled 4f shell has several states in r²SCAN, and a calculation can end in one that is up to 0.1 eV per atom above the lowest."], "caution": "The crystal's structure or ground state is in some doubt; see the notes after the results.", "structure": {"cell": {"a": 14.388, "b": 3.964, "c": 7.675, "beta": 109.4}, "sites": [["Tl", "4i", 0.1403, 0, 0.5734], ["Ce", "2a", 0, 0, 0], ["Cu", "4i", 0.3186, 0, 0.0128], ["S", "4i", 0.2003, 0, 0.1669], ["S", "4i", 0.4746, 0, 0.2288]], "relaxed_in": "r²SCAN", "starting_structure": "a calculated one from the Alexandria database"}, "values": {"band_gap_eV": 1.36, "gap_type": "indirect", "valence_top_at": "Γ", "conduction_bottom_at": "zone-boundary point k = (0.5, 0.5, −0.5)", "least_direct_gap_eV": 1.61, "least_direct_gap_at": "zone-boundary point k = (1, 0, −0.5)", "band_gap_with_spin_orbit_eV": 1.22, "least_direct_gap_with_spin_orbit_eV": 1.5}, "ground_state": {"method": "r²SCAN", "program": "dft", "energy_above_hull_meV_per_atom": 0, "band_gap_eV": 0.43, "band_gap_with_spin_orbit_eV": 0.3, "magnetic_order": "none"}, "notes_on_the_results": {"notes": ["The coupling changes the ground state's gap by at most a third, and on average narrows its direct gaps by under a third of the least one, so the bands are taken not to be inverted by it.", "The remaining notes are on the crystal's structure and ground state.", "Its Ce comes out tetravalent, with no moment, which is doubtful in a compound without N, O, F or Cl: in our tests Ce was trivalent in all 30 such compounds that had a gap and a measured structure, though most of their formulas ask for that. So the real crystal, if it exists, may have moments on Ce, and then a narrower gap or none, whatever the method's usual error."]}, "run_times": {"this_property": ["HSE06 single point with band energies, 3 runs (9 atoms, bands at 5 k-points): from 83 s (36 k-points) to 2.9 min (80 k-points) on 16 vCPUs (Intel Xeon), summing to 6.5 min.", "HSE06+SOC single point with band energies (9 atoms, 48 k-points, bands at 3 k-points): 12 min on 16 vCPUs (AMD EPYC).", "Together these used 4.9 vCPU-hours."]}}